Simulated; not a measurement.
{"formula": "Ag2ZnGeTe4", "space_group": "I-42m", "property": "relaxed structure and formation energy", "method": {"name": "r²SCAN+rVV10", "program": "dft", "known_error": "On compounds with a large volume per atom in our tests, it missed measured formation enthalpies by 0.06 eV per atom and volumes by 1.7% on average. Its competing phases and elements may have used any of our builds. Put on one zero, their energies agreed within 0.13 meV per atom in nine of ten, but about one magnetic run in fifty ended in another state."}, "notes": ["The values with spin–orbit coupling rest on a further run, with no atom moved. All the others leave it out.", "The hull is built from a list of measured and predicted phases of these elements, in the same method. Most of those were relaxed by a learned potential and then loosely by DFT, which in a few left the potential's cell as it was.", "In our tests the cohesive energies of 22 transition metals missed by 0.4 eV per atom on average, and a compound carries its elements' errors in proportion.", "The formation energy is relative to fcc Ag, hcp Zn, diamond Ge and trigonal Te.", "r²SCAN+rVV10 puts Cu's and Ag's filled d levels too high, so such a compound's gap is typically 0.6 to 1.1 eV too narrow, and can close."], "caution": "Some of these results are doubtful; see the notes after them.", "values": {"formation_energy_eV_per_atom": -0.152, "energy_above_hull_meV_per_atom": 30, "cohesive_energy_eV_per_atom": 2.91, "band_gap_eV": 0.0, "states_at_fermi_level_per_eV_per_atom": 0.03, "unenhanced_sommerfeld_coefficient_mJ_per_K2_per_mol_of_atoms": 0.07, "density_g_per_cm3": 5.97, "volume_Å3_per_atom": 30.06, "magnetic_order": "none", "formation_energy_with_spin_orbit_eV_per_atom": -0.148, "band_gap_with_spin_orbit_eV": 0.0, "states_at_fermi_level_with_spin_orbit_per_eV_per_atom": 0.04, "dimensions_of_bonding": 3, "is_polar": false, "nearest_neighbours_Å": {"Ge–Te": 2.63, "Zn–Te": 2.67, "Ag–Te": 2.74}, "neighbours": {"Ag": "4 Te at 2.74 Å [AgTe₄ tetrahedron, angles 104 to 112°]", "Zn": "4 Te at 2.67 Å [ZnTe₄ tetrahedron]", "Ge": "4 Te at 2.63 Å [GeTe₄ tetrahedron]", "Te": "1 Ge at 2.63 Å, 1 Zn at 2.67 Å and 2 Ag at 2.74 Å"}, "lowest_mixture_of_other_formulas": [{"formula": "Ag8GeTe6", "space_group": "Pna2_1", "share_of_atoms": 0.469, "formation_energy_eV_per_atom": -0.076, "structure_is_by_analogy": true}, {"formula": "ZnTe", "space_group": "F-43m", "share_of_atoms": 0.25, "formation_energy_eV_per_atom": -0.534, "structure_is_from": "the Materials Project"}, {"formula": "GeTe", "space_group": "R-3m", "share_of_atoms": 0.188, "formation_energy_eV_per_atom": -0.069, "structure_is_from": "Alexandria"}, {"formula": "Te", "share_of_atoms": 0.094}], "energy_above_that_mixture_meV_per_atom": 30}, "structure": {"cell": {"a": 6.111, "c": 12.88}, "sites": [["Ag", "4d", 0, 0.5, 0.25], ["Zn", "2a", 0, 0, 0], ["Ge", "2b", 0, 0, 0.5], ["Te", "8i", 0.2467, 0.2467, 0.3809]], "relaxed_in": "r²SCAN+rVV10", "before_relaxation": {"source": "a guess, made by putting other elements into a known structure and scaling its cell", "space_group": "I-42m", "cell": {"a": 6.358, "c": 12.592}, "sites": [["Ag", "4d", 0, 0.5, 0.25], ["Zn", "2a", 0, 0, 0], ["Ge", "2b", 0, 0, 0.5], ["Te", "8i", 0.2487, 0.2487, 0.3668]]}}, "notes_on_the_results": {"notes": ["DFT reaches this structure both by itself and after a learned potential has taken the relaxation's first steps. No distortion of lower symmetry was looked for, except any that an order of spins or orbitals brings, so the crystal may be unstable against one.", "The states at the Fermi level are averaged over about 0.1 eV. Its bands overlap so little that this average may be what gives it most of them, so they and the Sommerfeld coefficient are only rough.", "Through its 4 Te, Ag shares corners with 4 Ag (Ag–Te–Ag 104°), 4 Zn and 4 Ge. Through its 4 Te, Zn shares corners with 8 Ag and 4 Ge. Through its 4 Te, Ge shares corners with 8 Ag and 4 Zn.", "Another structure of this formula, one built by analogy with a form of Ag₂ZnGeS₄, in space group I-4, lies 30 meV per atom below the crystal. That structure has a formation energy of −0.183 eV per atom and 30.0 Å³ per atom, and is listed with 8 atoms in its primitive cell. On its own mesh of k-points, that structure's gap is 0.4 eV in r²SCAN+rVV10 (a full calculation, which looks between those k-points, may find it up to 1 eV narrower, or closed).", "No lower state came from starting with parallel spins.", "It has no gap, as the valence and conduction bands overlap, by at least 0.03 eV.", "With spin–orbit coupling it has no gap, as the valence and conduction bands touch. Without it there is none, as they overlap by at least 0.03 eV."]}, "run_times": {"relaxation_and_ground_state": ["The learned potential PET-MAD, first guess at the structure, which DFT may not use (8 atoms): 20 s on 4 vCPUs (AMD EPYC).", "r²SCAN+rVV10 single point, 6 runs (8 atoms): from 14 s (36 k-points, spin-polarised) to 33 s (392 k-points) on 4 vCPUs (AMD EPYC), summing to 2.1 min.", "r²SCAN+rVV10 relaxation (8 atoms, 147 k-points, 5 steps): 9 s on 16 vCPUs (AMD EPYC).", "r²SCAN+rVV10 relaxation (8 atoms, 75 k-points, 4 steps): 17 s on 4 vCPUs (AMD EPYC).", "r²SCAN+rVV10 single point with band energies, 2 runs (8 atoms, 200 k-points): 17 s (bands at 99 k-points) and 27 s (bands at 278 k-points) on 16 vCPUs (AMD EPYC).", "r²SCAN+rVV10 single point with band energies (8 atoms, 200 k-points, bands at 7 k-points): 18 s on 4 vCPUs (AMD EPYC).", "r²SCAN+rVV10 single point with density of states (8 atoms, 75 k-points, 600-point k-mesh for the density of states): 40 s on 4 vCPUs (AMD EPYC).", "r²SCAN+rVV10+SOC single point with density of states (8 atoms, 75 k-points, 600-point k-mesh for the density of states): 85 s on 16 vCPUs (AMD EPYC).", "r²SCAN+rVV10+SOC single point with band energies (8 atoms, 75 k-points, bands at 9 k-points): 15 s on 16 vCPUs (AMD EPYC).", "Together these used 56 vCPU-minutes."]}}